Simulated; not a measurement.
{"formula": "RbCeAlS4", "space_group": "P2_1/m", "property": "refractive index and optical absorption", "method": {"name": "r²SCAN+rVV10 by independent particles, moved to HSE06's gap, without excitons, local fields, phonons or spin–orbit coupling", "program": "dft", "known_error": "In our tests on 54 crystals with direct gaps over 1.2 eV, it missed the refractive index measured below the gap by 3% on average, while Abbe numbers were about a quarter too high, and absorption near the edge was often only half the measured."}, "notes": ["The onsets share the error of HSE06's gap. In our three tests on gaps that end in an empty f level, HSE06 without spin–orbit coupling lay 0 to 1.1 eV above the measured optical gap.", "The remaining notes are on the crystal's structure and ground state.", "r²SCAN leaves the 4f electron of trivalent Ce at the Fermi level, which can make an insulator a metal. A partly filled 4f shell has several states in r²SCAN, and a calculation can end in one that is up to 0.1 eV per atom above the lowest."], "caution": "Some of these results are doubtful; see the notes after them.", "values": {"refractive_index_at_long_wavelengths": 2.53, "electronic_permittivity": 6.4, "refractive_index_at_589_nm": 3.1, "refractive_index_at_589_nm_by_polarisation": {"at 9° from c": 2.76, "nearly perpendicular to the bc plane": 3.13, "along b": 3.43}, "birefringence_at_long_wavelengths": 0.316, "birefringence_at_589_nm": 0.673, "abbe_number": null, "onset_of_direct_absorption_at_1_per_μm_eV": 1.38, "onset_above_band_gap_eV": 0.0, "onset_of_direct_absorption_at_10_per_μm_eV": 2.03, "direct_absorption_at_589_nm_per_μm": 16, "efficiency_of_an_ideal_solar_cell_0.5_μm_thick_by_direct_absorption_percent": 33.2}, "structure": {"cell": {"a": 6.51, "b": 6.545, "c": 8.964, "beta": 108.82}, "sites": [["Rb", "2e", 0.24, 0.25, 0.4423], ["Ce", "2e", 0.2668, 0.25, 0.9461], ["Al", "2e", 0.7236, 0.25, 0.8289], ["S", "2e", 0.9239, 0.25, 0.6719], ["S", "2e", 0.9433, 0.25, 0.0777], ["S", "4f", 0.4866, 0.5077, 0.797]], "relaxed_in": "r²SCAN+rVV10", "starting_structure": "a calculated one from the Alexandria database"}, "ground_state": {"method": "r²SCAN+rVV10", "program": "dft", "energy_above_hull_meV_per_atom": 71, "magnetic_order": "none"}, "notes_on_the_results": {"notes": ["Every transition is moved up by 0.79 eV, which makes the least direct gap 1.37 eV, as in HSE06. That is also its band gap.", "The transition across r²SCAN+rVV10's least direct gap, at Γ, is weak: its Kane energy 2|p|²/m is 0.14 eV, as a mean over polarisations. No transition at that point up to 3.0 eV higher has a mean Kane energy of 1 eV.", "Some polarisation reaches 1 per μm at 1.37 eV, and at 1.82 eV all of them do, a spread of 0.44 eV. The first polarisation lies along a and the last perpendicular to the ab plane, 86° apart.", "Up to 8 eV, the mean ε₂, smoothed by 0.1 eV, has a peak of 6.2 at 2.4 eV.", "Light of 589 nm lies above the direct gap, so the index there is the real part of a complex one, which we haven't tested and which can change fast with the wavelength. The mean index doesn't rise from 656 nm to 486, where it is 2.85 and 2.30, so it has no Abbe number.", "Sunlight (AM1.5G) offers 33.9 mA/cm² above the band gap of 1.37 eV, of which a film 500 nm thick on a mirror, with no reflection at its front, absorbs 33.5. With only the radiative loss of a perfect absorber with that gap, a film's efficiency would be 33.2%. That is as uncertain as the absorption near the edge.", "The shift exceeds the gap that it corrects, so the strength of the absorption near the edge is uncertain. r²SCAN+rVV10 misplaces the f levels of Ce, so the transitions from or to them are unreliable.", "Spin–orbit coupling, which is left out, narrows the band gap by 0.09 eV, and may move the onsets by as much.", "The remaining notes are on the crystal's structure and ground state.", "At its size, the gap in r²SCAN+rVV10 is typically 20 to 40% too narrow, by our tests, and can be under half the real one.", "Its Ce comes out tetravalent, with no moment, which is doubtful in a compound without N, O, F or Cl: in our tests Ce was trivalent in all 30 such compounds that had a gap and a measured structure, though most of their formulas ask for that. So the real crystal, if it exists, may have moments on Ce, and then a narrower gap or none, whatever the method's usual error."]}, "run_times": {"this_property": ["HSE06 single point with band energies (14 atoms, 54 k-points, bands at 8 k-points): 3.3 min on 32 vCPUs (AMD EPYC).", "r²SCAN+rVV10 single point with independent-particle optics (14 atoms, 96 k-points, 138 bands, k·p interpolation between the k-points): 19 s on 16 vCPUs (AMD EPYC).", "r²SCAN+rVV10 single point with independent-particle optics (14 atoms, 96 k-points, 1 k-point for the optics, 46 empty bands): 26 s on 16 vCPUs (Intel Xeon).", "Together these used 1.9 vCPU-hours."]}}